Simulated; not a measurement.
{"formula": "MgPaPuO6", "space_group": "P-31c", "property": "magnetic ground state among collinear orders", "method": {"name": "r²SCAN", "program": "dft", "known_error": "On compounds of Ce, Yb and the actinides in our tests, it told rightly whether a magnet has a net moment or is an antiferromagnet in 29 of 41, and gave moments to 30 of 43 that have no magnetic order."}, "notes": ["The moments are spins alone, and a site's is that within a sphere whose radius is about 0.4 of its atom's shortest bond.", "The values with spin–orbit coupling rest on a further run, with no atom moved and the spins started along c. All the others leave it out. A small change in an actinide's spin doesn't show that the coupling matters little.", "Few compounds of Pa have been made, so a missing competing phase is likelier than usual.", "A partly filled 5f shell has several states in r²SCAN, and a calculation can end in one that is up to 0.1 eV per atom above the lowest, with another gap and another ranking of the magnetic orders.", "The moments on plutonium are the spins alone, without the orbital moment, which opposes the spin and is usually as large or larger. The real moments on plutonium, and their order, may be quite different, or they may vanish.", "r²SCAN puts the filled 5f levels of plutonium too high and the empty ones too low, so the real gap may be much wider than r²SCAN's, as it was by 1.5 to 2 eV in our tests of three dioxides."], "caution": "Some of these results are doubtful; see the notes after them.", "structure": {"cell": {"a": 5.372, "c": 9.643}, "sites": [["Mg", "2c", "1/3", "2/3", 0.25], ["Pa", "2b", 0, 0, 0], ["Pu", "2d", "2/3", "1/3", 0.25], ["O", "12i", 0.004, 0.3365, 0.1316]], "relaxed_in": "r²SCAN", "starting_structure": "a calculated one from the Alexandria database"}, "values": {"magnetic_order": "ferromagnetic", "kind_of_order_is_decided_in_this_method": true, "net_moment_μB_per_formula_unit": 3.0, "magnetisation_T": 0.29, "site_moments_μB": {"Pu": 2.72}, "with_spin_orbit": {"sizes_of_spin_moments_μB": {"Pu": 2.54}, "net_spin_moment_μB_per_formula_unit": 2.83}, "without_it_on_the_same_k_points": {"sizes_of_spin_moments_μB": {"Pu": 2.72}, "net_spin_moment_μB_per_formula_unit": 3.0}, "list_of_orders": [{"order": "spins opposed in 2/3 of the Pu–Pu pairs at 5.37 Å and half at 5.73 Å", "energy_meV_per_magnetic_atom": -426}, {"order": "spins opposed in 2/3 of the Pu–Pu pairs at 5.37 Å and 2/3 at 5.73 Å", "energy_meV_per_magnetic_atom": -426}, {"order": "spins opposed in 2/3 of the Pu–Pu pairs at 5.37 Å and 1/3 at 5.73 Å", "energy_meV_per_magnetic_atom": -426}, {"order": "spins opposed in none of the Pu–Pu pairs at 5.37 Å and half at 5.73 Å", "energy_meV_per_magnetic_atom": -212}, {"order": "parallel spins", "energy_meV_per_magnetic_atom": 0}]}, "ground_state": {"method": "r²SCAN", "program": "dft", "energy_above_hull_meV_per_atom": 80}, "notes_on_the_results": {"notes": ["By their coarse meshes of k-points, the list's energies can be several meV off.", "This is the lowest state found from nine collinear starts. The list's distances and energies, per Pu, are from rougher runs with fewer k-points, on the structure relaxed from parallel spins. With the two compared states relaxed and with the full k-points, the best other state lies 1.9 meV per Pu higher. The list leaves out further states, from −209 up. In the list, the states at −212 and 0 are metals.", "The list's differences are far larger than the final runs', so its states probably have other fillings of the orbitals, and those differences aren't couplings of the spins."]}}